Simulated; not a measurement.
{"formula": "Y2Pd21Si6", "space_group": "Fm-3m", "property": "electric field gradients and quadrupole couplings", "method": {"name": "r²SCAN", "program": "our DFT code", "known_error": "In our tests on 74 crystals, 83 quadrupole couplings of various elements lay typically 10% from the measured ones, and within 25% four times in five, though small ones can be far off."}, "notes": ["The gradients are for atoms at rest. Vzz is the tensor's principal value of largest size. A coupling is the size of eQVzz/h, for the isotope's tabulated quadrupole moment Q (Stone, IAEA, INDC(NDS)-0833, 2021). A site's number counts its element's sites in the structure's order."], "caution": "Some of these results are doubtful; see the notes after them.", "values": {"sites": {"Y": {"Vzz_1e21_V_per_m2": 0.0}, "Pd1": {"Vzz_1e21_V_per_m2": 0.0}, "Pd2": {"Vzz_1e21_V_per_m2": 7.23, "asymmetry": 0.0, "Vzz_axis": "along ⟨111⟩", "isotope": "105Pd", "quadrupole_coupling_size_MHz": 115, "highest_NQR_line_MHz": 34.6}, "Pd3": {"Vzz_1e21_V_per_m2": -3.25, "asymmetry": 0.79, "Vzz_axis": "along ⟨110⟩", "isotope": "105Pd", "quadrupole_coupling_size_MHz": 51.8, "highest_NQR_line_MHz": 14.2}, "Si": {"Vzz_1e21_V_per_m2": 1.96, "asymmetry": 0.0}}}, "structure": {"cell": {"a": 12.144}, "sites": [["Y", "8c", 0.25, 0.25, 0.25], ["Pd", "4a", 0, 0, 0], ["Pd", "32f", 0.3841, 0.3841, 0.3841], ["Pd", "48h", 0, 0.1724, 0.1724], ["Si", "24e", 0.2645, 0, 0]], "relaxed_in": "r²SCAN", "starting_structure": "a calculated one from the Alexandria database"}, "ground_state": {"method": "r²SCAN", "program": "our DFT code", "energy_above_hull_meV_per_atom": 1, "magnetic_order": "none"}, "notes_on_the_results": {"notes": ["At Pd3, a coarser mesh of k-points changes the gradient by 5%.", "By Löwdin's projections, Pd2's d orbitals hold 9.31 electrons, and dxy + dx²−y² − (dxz + dyz)/2 − dz² is −0.08, with z along the axis of Vzz; Pd3's d orbitals hold 9.36 electrons, and dxy + dx²−y² − (dxz + dyz)/2 − dz² is −0.05, with z along the axis of Vzz. These counts move charge from anions to cations, so they compare only between sites with like neighbours, and to about 0.03 electron. A positive imbalance makes Vzz more positive, but uneven p orbitals, which aren't counted, often outweigh it.", "The gradient at Pd2 and Pd3 is what is left of large parts that cancel. In our repeats of gradients over 0.3 × 10²¹ V/m² that passed our other checks, our DFT code's and VASP's sizes differed by over a quarter at 3 of 36 sites of Pd and 12 of 55 of Pt.", "At Si, a coarser mesh of k-points may change the gradient by up to a quarter, or by 0.04 × 10²¹ V/m² where it is small."]}, "run_times": {"this_property": ["Our DFT code, r²SCAN single point with electric field gradients (29 atoms, 6×6×6 k-mesh): 13 s on 16 vCPUs (Intel Xeon).", "Our DFT code, r²SCAN single point with electric field gradients (29 atoms, 5×5×5 k-mesh): 39 s on 4 vCPUs (Intel Xeon).", "Our DFT code, r²SCAN single point (29 atoms, 6×6×6 k-mesh): 19 s on 16 vCPUs (Intel Xeon).", "Together these used 11 vCPU-minutes."]}}